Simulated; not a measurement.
{"formula": "C10H18CaCl2F2N2O4", "space_group": "P2_1", "property": "effective masses", "method": {"name": "r²SCAN+rVV10 without spin–orbit coupling or phonons, as the bare bands' conductivity masses, averaged over each edge's carriers at 300 K", "program": "The DFT code and BoltzTraP2 26.3.1"}, "notes": ["A carrier's mass is the harmonic mean over directions.", "The distance to the next band is the least at one k-point, among the states within 0.1 eV of the edge.", "A density-of-states mass gives the effective density of states at 300 K, and can lie under the conductivity mass where a band isn't parabolic.", "Values are capped at 50 mₑ. A heavier mass is only rough, and the interpolation's noise can make it far too light.", "Coordinates of k are in the reciprocal axes of the conventional cell.", "The remaining notes are on the crystal's structure and ground state.", "The gap in r²SCAN+rVV10 is typically 20 to 30% too narrow, by our tests."], "caution": "Some of these results are doubtful; see the notes after them.", "values": {"electron_mass_mₑ": 10, "electron_masses_by_direction_mₑ": {"along a": 4.2, "along b": 27, "normal to the ab plane": "over 50"}, "electron_density_of_states_mass_mₑ": 7.4, "effective_density_of_conduction_states_at_300_K_per_cm3": 5.1e+20, "conduction_bottom_at": "Γ", "distance_to_the_next_conduction_band_eV": 0.0, "hole_mass_mₑ": 6.2, "hole_masses_by_direction_mₑ": {"along a": 2.3, "along b": 24, "normal to the ab plane": "over 50"}, "hole_density_of_states_mass_mₑ": 6.2, "effective_density_of_valence_states_at_300_K_per_cm3": 3.8e+20, "valence_top_at": "zone-boundary point k = (0, 0, 0.5)", "distance_to_the_next_valence_band_eV": 0.0}, "structure": {"cell": {"a": 5.842, "b": 8.927, "c": 16.138, "beta": 97.94}, "sites": [["Ca", "2a", 0.0452, -0.0089, 0.1165], ["C", "2a", 0.0167, 0.4752, 0.5716], ["C", "2a", 0.1121, 0.9946, 0.5015], ["C", "2a", 0.1781, 0.6834, 0.6664], ["C", "2a", 0.2492, 0.8151, 0.8377], ["C", "2a", 0.2267, 0.5656, 0.601], ["C", "2a", 0.3113, 0.4531, 0.3099], ["C", "2a", 0.4432, 0.8133, 0.7829], ["C", "2a", 0.4898, 0.9625, 0.7417], ["C", "2a", 0.4276, 0.4741, 0.6473], ["C", "2a", 0.4647, 0.0758, 0.2837], ["O", "2a", 0.1716, 0.6941, 0.8599], ["O", "2a", 0.2782, 0.0543, 0.2387], ["O", "2a", 0.2949, 0.1175, 0.038], ["O", "2a", 0.3048, 0.8039, 0.0885], ["N", "2a", 0.1711, 0.9456, 0.8602], ["N", "2a", 0.3965, 0.6941, 0.7217], ["H", "2a", -0.0401, 0.3929, 0.6137], ["H", "2a", 0.0474, 0.947, 0.8988], ["H", "2a", 0.0415, 0.6462, 0.7017], ["H", "2a", 0.1291, 0.7917, 0.6381], ["H", "2a", 0.224, 0.0465, 0.8405], ["H", "2a", 0.2736, 0.7013, 0.0699], ["H", "2a", 0.1517, 0.4214, 0.2704], ["H", "2a", 0.3057, 0.224, 0.0261], ["H", "2a", 0.4286, 0.0691, 1.0197], ["H", "2a", 0.3326, 1.0028, 0.7034], ["H", "2a", 0.2854, 0.6239, 0.5482], ["H", "2a", 0.2825, 0.5617, 0.3377], ["H", "2a", 0.4628, 0.8031, 0.1184], ["H", "2a", 0.3668, 0.3748, 0.6775], ["H", "2a", 0.3451, 0.3712, 0.3604], ["H", "2a", 0.4454, 0.9391, 0.3921], ["H", "2a", 0.4014, 0.2792, 0.1755], ["H", "2a", 0.5331, 0.0452, 0.7913], ["Cl", "2a", 0.2032, 0.2928, 0.8073], ["Cl", "2a", 0.2618, 0.4658, 0.0287], ["F", "2a", 0.0719, 1.0907, 0.5602], ["F", "2a", 0.3054, 0.9198, 0.5275]], "relaxed_in": "r²SCAN+rVV10", "starting_structure": "a measured one from the Crystallography Open Database"}, "ground_state": {"method": "r²SCAN+rVV10", "program": "dft", "energy_above_hull_meV_per_atom": 206, "magnetic_order": "none"}, "notes_on_the_results": {"notes": ["Electrons, whose edge lies at Γ: 4.18 mₑ along a, 27.2 along b and 58 normal to the ab plane, with a harmonic mean of 10.2. Their density-of-states mass, with all bands and valleys, is 7.43 mₑ. At the edge's own wavevector, the next band lies 0.05 eV higher. Among the states within 0.1 eV of the edge, that vertical distance falls to zero.", "The valence band comes within 0.02 eV of its top at Γ too.", "Holes, whose edge lies at the zone-boundary point k = (0, 0, 0.5): 2.28 mₑ along a, 24.1 along b and 5600 normal to the ab plane, with a harmonic mean of 6.25. Their band comes within 0.02 eV of that edge at Γ, where the gap counts as direct. Their density-of-states mass, with all bands and valleys, is 6.17 mₑ. At the edge's own wavevector, the next band lies 0.04 eV lower. Among the states within 0.1 eV of the edge, that vertical distance falls to zero.", "The remaining notes are on the crystal's structure and ground state.", "The crystal's relaxation moved far from the starting structure.", "Its volume ends 8% smaller than in the measured structure from which it began. The calculation leaves out thermal and zero-point expansion."], "on_the_method": {"known_error": "We have no test on bands as narrow as its electrons' and holes', whose masses depend strongly on the functional, and whose real carriers often hop as small polarons."}}, "run_times": {"this_property": ["r²SCAN+rVV10 single point with band energies, 5 runs (78 atoms, 12 k-points): from 19 s (bands at 1 k-point) to 4.1 min (bands at 320 k-points) on 16 vCPUs (AMD EPYC), summing to 11 min.", "BoltzTraP2, band interpolation and Boltzmann transport (78 atoms, 16 bands, 134 irreducible k-points): 3 s on 4 vCPUs (Intel Xeon).", "Together these used 3.0 vCPU-hours."]}}